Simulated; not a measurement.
{"formula": "PSe", "space_group": "C2/m", "property": "relaxed structure and formation energy", "method": {"name": "r²SCAN+rVV10", "program": "dft", "known_error": "On crystals of molecules or chains in our tests, it missed measured formation enthalpies by 0.07 eV per atom and volumes by 3% on average. Its competing phases and elements may have used any of our builds. Put on one zero, their energies agreed within 0.13 meV per atom in nine of ten, but about one magnetic run in fifty ended in another state."}, "notes": ["The hull is built from a list of measured and predicted phases of these elements, in the same method. Most of those were relaxed by a learned potential and then loosely by DFT, which in a few left the potential's cell as it was."], "caution": "Some of these results are doubtful; see the notes after them.", "values": {"formation_energy_eV_per_atom": -0.021, "energy_above_hull_meV_per_atom": 61, "cohesive_energy_eV_per_atom": 3.14, "band_gap_eV": 0.84, "gap_is_direct": false, "least_direct_gap_eV": 1.03, "density_g_per_cm3": 3.63, "volume_Å3_per_atom": 25.12, "magnetic_order": "none", "dimensions_of_bonding": 1, "is_polar": false, "nearest_neighbours_Å": {"P–P": 2.23, "P–Se": 2.31}, "neighbours": {"P": "1 P at 2.23 Å and 2 Se at 2.31 Å", "Se": "2 P at 2.31 Å (93° apart)"}, "lowest_mixture_of_other_formulas": [{"formula": "P2Se3", "space_group": "P2_1/c", "share_of_atoms": 0.833, "formation_energy_eV_per_atom": -0.069, "structure_is_by_analogy": true}, {"formula": "P", "share_of_atoms": 0.167}], "energy_above_that_mixture_meV_per_atom": 37}, "structure": {"cell": {"a": 12.809, "b": 3.363, "c": 4.736, "beta": 99.93}, "sites": [["P", "4i", 0.078, 0, 0.4264], ["Se", "4i", 0.3535, 0, 0.2607]], "relaxed_in": "r²SCAN+rVV10", "before_relaxation": {"source": "a calculated one from the Alexandria database", "space_group": "C2/m", "cell": {"a": 13.281, "b": 3.369, "c": 5.718, "beta": 97.07}, "sites": [["P", "4i", 0.0786, 0, 0.4504], ["Se", "4i", 0.3662, 0, 0.2834]]}}, "notes_on_the_results": {"notes": ["DFT reaches this structure both by itself and after a learned potential has taken the relaxation's first steps. No distortion of lower symmetry was looked for, except any that an order of spins or orbitals brings, so the crystal may be unstable against one.", "The strongest bonds, judged by their lengths, form chains, and the shortest contact between those is Se–Se at 3.70 Å.", "The formation energy is relative to black P (measured enthalpies usually start from red P or else from white P, which lies higher) and trigonal Se.", "The crystal lies 61 meV per atom above another structure of this formula, one from the Materials Project in space group P2_1/c. That structure has a formation energy of −0.082 eV per atom and 26.4 Å³ per atom, and is listed with 32 atoms in its primitive cell. On its own mesh of k-points, that structure's gap is 2.4 eV in r²SCAN+rVV10. The Materials Project or the COD lists a sample in that space group.", "No moments survive from a start with parallel spins.", "The band gap is indirect, from a point near k = (0, 0.1, 0.5) to a point near k = (0.67, 0, 0.24). The least direct gap lies at the zone-boundary point k = (0, 0, 0.5). Here k is in the reciprocal axes of the conventional cell.", "At its size, the gap in r²SCAN+rVV10 is typically 20 to 40% too narrow, by our tests, and can be under half the real one."]}, "run_times": {"relaxation_and_ground_state": ["The learned potential PET-MAD, first guess at the structure, which DFT may not use (4 atoms): 18 s on 4 vCPUs (AMD EPYC).", "r²SCAN+rVV10 single point, 2 runs (4 atoms, spin-polarised): 13 s (100 k-points) and 14 s (80 k-points) on 4 vCPUs (Intel Xeon).", "r²SCAN+rVV10 relaxation, 4 runs (4 atoms): from 16 s (48 k-points, 9 steps) to 29 s (196 k-points, 11 steps) on 4 vCPUs (Intel Xeon), summing to 87 s.", "r²SCAN+rVV10 relaxation (4 atoms, 405 k-points, 5 steps): 10 s on 16 vCPUs (Intel Xeon).", "r²SCAN+rVV10 single point with band energies (4 atoms, 240 k-points, bands at 343 k-points): 7 s on 16 vCPUs (Intel Xeon).", "r²SCAN+rVV10 single point with band energies, 2 runs (4 atoms, 240 k-points): 10 s (bands at 54 k-points) and 10 s (bands at 10 k-points) on 4 vCPUs (Intel Xeon).", "Together these used 15 vCPU-minutes."]}}